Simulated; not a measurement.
{"formula": "Y3CuSnS7", "space_group": "P6_3", "property": "lattice thermal conductivity", "of": {"temperature_K": 300}, "method": {"name": "the phonons' Boltzmann equation with three-phonon, four-phonon and isotope scattering, and wave-like tunnelling between branches, on forces from r²SCAN", "program": "The DFT code, phono3py 4.13 and FourPhonon 1.3, with our own scripts for the force constants", "known_error": "In our test of r²SCAN near 300 K on 44 crystals that are bonded in three dimensions, it lay typically 13% above single crystals' measured values and 50% above polycrystals', and one in ten was off by a factor of 2."}, "notes": ["The crystal is taken as perfectly ordered, and any mixing of its elements on one kind of site, as in a solid solution, would usually lower the conductivity, and greatly if their masses differ widely.", "The conductivity is a mean over directions, for the perfect lattice as it is at 0 K, whether or not that survives to this temperature.", "The force constants were fitted to the forces in 58 randomly displaced supercells, with Born charges found by perturbation theory with r²SCAN.", "The strongest bonds set the cubic forces' share, which says little of a loosely held atom.", "The carriers' medians are weighted by the heat that each mode carries, and that of the free path needn't be the product of the other two. These medians follow whichever modes still carry the heat, so more scattering can raise them.", "Branches are counted from the lowest at each wavevector.", "The phonons' mesh has 225 wavevectors, and a listed mode's share of the heat is that of all its equivalent wavevectors together. The modes nearest Γ also stand for the longer waves that the mesh misses, so their shares, and those of the lowest frequencies, depend on the mesh.", "Tunnelling between branches is in the conductivity, and is left out of the shares of the heat and of the medians.", "The grains' walls are taken to scatter every phonon. The values by axis within one grain have the bulk crystal's tunnelling.", "An element's sites are numbered in the order in which the structure lists them.", "Wavevectors q are in the reciprocal axes of the conventional cell.", "The values leave out spin–orbit coupling.", "The remaining notes are on the crystal's structure and ground state.", "r²SCAN puts Cu's and Ag's filled d levels too high, so such a compound's gap is typically 0.6 to 1.1 eV too narrow, and can close."], "values": {"conductivity_W_per_m_K": 1.2, "conductivity_by_axis_W_per_m_K": {"a": 1.1, "b": 1.1, "c": 1.4}, "isotopically_pure_conductivity_W_per_m_K": 1.2, "conductivity_in_100_nm_grains_W_per_m_K": 0.95, "conductivity_by_axis_within_one_100_nm_grain_W_per_m_K": {"a": 0.89, "b": 0.89, "c": 1.1}, "frequency_below_which_heat_is_carried_in_100_nm_grains_cm-1": {"50%": 41, "90%": 126}, "percent_of_heat_by_the_lowest_three_branches_in_100_nm_grains": 65, "lattice_thermal_diffusivity_mm2_per_s": 0.68, "isochoric_heat_capacity_MJ_per_m3_K": 1.77, "heat_carriers": {"median_free_path_nm": 24, "median_speed_km_per_s": 2.2, "median_lifetime_ps": 8.8, "percent_of_heat_capacity_that_carries_half_the_heat": 0.47}, "frequency_below_which_heat_is_carried_cm-1": {"50%": 38, "90%": 111}, "percent_of_heat_by_frequency_cm-1": {"0 to 20": 7, "20 to 40": 49, "40 to 60": 19, "60 to 80": 8, "80 to 100": 5, "100 to 120": 3, "120 to 140": 3, "140 to 160": 1, "over 160": 4}, "percent_of_heat_by_branch": {"1": 30, "2": 23, "3": 20, "4": 2, "5": 2, "6": 1, "7 to 72": 22}, "modes_that_carry_the_most_heat": [{"branch": 1, "at": "q = (1/5, 0, 0)", "equivalent_wavevectors": 6, "frequency_cm-1": 21, "speed_km_per_s": 2.7, "lifetime_ps": 26, "percent_of_heat": 7.7}, {"branch": 3, "at": "q = (1/5, 0, 0)", "equivalent_wavevectors": 6, "frequency_cm-1": 39, "speed_km_per_s": 4.1, "lifetime_ps": 9.6, "percent_of_heat": 6.9}, {"branch": 3, "at": "q = (1/5, 0, 1/9)", "equivalent_wavevectors": 12, "frequency_cm-1": 47, "speed_km_per_s": 3.5, "lifetime_ps": 7.3, "percent_of_heat": 6.1}, {"branch": 1, "at": "q = (1/5, 0, 1/9)", "equivalent_wavevectors": 12, "frequency_cm-1": 23, "speed_km_per_s": 2.2, "lifetime_ps": 18, "percent_of_heat": 5.8}, {"branch": 2, "at": "q = (1/5, 0, 1/9)", "equivalent_wavevectors": 12, "frequency_cm-1": 27, "speed_km_per_s": 2.5, "lifetime_ps": 13, "percent_of_heat": 5.6}, {"branch": 3, "at": "q = (0, 0, 1/9)", "equivalent_wavevectors": 2, "frequency_cm-1": 26, "speed_km_per_s": 4.2, "lifetime_ps": 25, "percent_of_heat": 4.6}, {"branch": 2, "at": "q = (1/5, 0, 0)", "equivalent_wavevectors": 6, "frequency_cm-1": 23, "speed_km_per_s": 2.6, "lifetime_ps": 15, "percent_of_heat": 4.5}, {"branch": 1, "at": "q = (0, 0, 1/9)", "equivalent_wavevectors": 2, "frequency_cm-1": 16, "speed_km_per_s": 2.6, "lifetime_ps": 52, "percent_of_heat": 3.7}], "heat_capacity_weighted_anharmonic_linewidth_percent_of_frequency": 2.4, "cubic_forces_at_classical_thermal_displacements_percent_of_harmonic": 18, "four_phonon_percent_of_heat_carrying_phonons_scattering": 9, "tunnelling_percent_of_conductivity": 17}, "structure": {"cell": {"a": 9.736, "c": 6.259}, "sites": [["Y", "6c", 0.1526, 0.3602, 0], ["Cu", "2a", 0, 0, 0.3847], ["Sn", "2b", "1/3", "2/3", 0.5648], ["S", "2b", "1/3", "2/3", 0.184], ["S", "6c", 0.0831, 0.5612, 0.7449], ["S", "6c", 0.1161, 0.2607, 0.4173]], "relaxed_in": "r²SCAN", "starting_structure": "a calculated one from the Materials Project"}, "ground_state": {"method": "r²SCAN", "program": "dft", "energy_above_hull_meV_per_atom": 15, "magnetic_order": "none"}, "notes_on_the_results": {"notes": ["The conductivity would be 9% higher without four-phonon scattering, and unchanged in the relaxation-time approximation.", "Our own correction for the longest sound waves, which phono3py's mesh samples poorly, gives 16% of the conductivity.", "Tunnelling isn't calculated again for the mean values without four-phonon scattering, with one isotope of each element and in grains, but is held at 0.20 W/(m K).", "By the fitted force constants, the lowest optical mode at Γ is 45 cm⁻¹, moving the atoms mostly perpendicular to c, with 79% of its kinetic energy on Y and 20% on S (11% on S2); and the lowest mode of the waves that double the cell, at M, is 44 cm⁻¹, moving the atoms mostly perpendicular to c, with 48% of its kinetic energy on Y, 26% on Sn and 26% on S (16% on S2).", "A separate calculation of its harmonic spectrum, by frozen waves, found no imaginary mode at its own wavevectors."]}, "run_times": {"this_property": ["Drawing of randomly displaced supercells: 3 s on 4 vCPUs (AMD EPYC).", "r²SCAN single point, 62 runs: from 13 s (72 atoms, 4 k-points) to 77 s (120 atoms, 6 k-points) on 16 vCPUs (AMD EPYC), summing to 29 min.", "r²SCAN DFPT permittivity and Born charges with their ground state (24 atoms, 45 k-points, further k-points of its own for the field's response): 65 s on 16 vCPUs (AMD EPYC).", "phono3py and FourPhonon, phonon Boltzmann transport with three-phonon scattering and randomly sampled four-phonon processes, after a fit of force constants to given forces (24 atoms, 225 three-phonon q-points): 3.2 min on 16 vCPUs (AMD EPYC).", "Together these used 8.9 vCPU-hours."]}}